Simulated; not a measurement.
{"formula": "LaRhSn", "space_group": "C2/m", "property": "orbital make-up of the electronic states", "method": {"name": "r²SCAN, with Löwdin's projections of the states", "program": "our DFT code", "known_error": "In our tests on 61 crystals, our DFT code and VASP agreed within 0.05 eV on a centre and 1 point on a share nine times in ten, but another choice of orbitals often changes a share by 10 to 60% of itself, and typically moves a centre by 0.1 eV, or by 0.3 for an early metal's d and 0.7 for a metal's p."}, "notes": ["Our DFT code projects the states on free atoms' orbitals, made orthogonal by Löwdin's method, and our own script averages over energy, so counts and shares are approximate.", "A shell's centre is the mean energy of the middle 80% of its filled states, over all its element's atoms, and its marks are the means around their 10% and 90% points. Its count includes its share of the bonds, so a formally empty shell has one too.", "Energies are from the Fermi level, and states are counted down to −12 eV, or −17 for La 5d, Sn 5s and Sn 5p. A shell may have gaps between its marks, so its centre is a mean and needn't be a level. Weight in a distant band can pull a mark far out, and the centre too.", "Densities of states are of both spins, and are converged to about 5%, except beside narrow peaks and in dips. Those at the Fermi level are averaged over about 0.1 eV, so beside a steep edge they take in its tail.", "The rest of the states lies in shells that aren't named, such as most elements' outer s, or in no orbital, as between the atoms. Most metals' empty p shells aren't projected on, so their neighbours' counts and shares take in part of that weight.", "The d shell of La is wide enough to take in part of the neighbours' states, so its weight in the filled states and at the Fermi level can be too high.", "The f shell of La is empty in the free atom, so its count is mixed in from other states, and its weight in the filled states and at the Fermi level depends much on the projection.", "These states are calculated without spin–orbit coupling, which would split Sn 5p."], "structure": {"cell": {"a": 11.93, "b": 4.749, "c": 5.291, "beta": 101.69}, "sites": [["La", "4i", 0.1288, 0, 0.3211], ["Rh", "4i", 0.1945, 0, 0.8458], ["Sn", "4i", 0.4086, 0, 0.1812]], "relaxed_in": "r²SCAN", "starting_structure": "a calculated one from the Alexandria database"}, "values": {"filled_shells": {"La 5d": {"electrons_per_atom": 2.1, "centre_eV": -2.79, "lower_mark_eV": -6.1, "upper_mark_eV": -0.8}, "La 4f": {"electrons_per_atom": 0.2, "centre_eV": -2.17, "lower_mark_eV": -3.8, "upper_mark_eV": -0.6}, "Rh 4d": {"electrons_per_atom": 8.4, "centre_eV": -2.87, "lower_mark_eV": -4.1, "upper_mark_eV": -1.6}, "Sn 5s": {"electrons_per_atom": 1.4, "centre_eV": -7.98, "lower_mark_eV": -9.0, "upper_mark_eV": -4.3}, "Sn 5p": {"electrons_per_atom": 2.7, "centre_eV": -2.9, "lower_mark_eV": -4.8, "upper_mark_eV": -0.9}}, "states_at_the_fermi_level_per_eV_per_atom": 0.33, "mean_states_per_eV_per_atom_in_ranges_from_the_fermi_level": {"−1.5 to 0 eV": 0.47, "−0.3 to 0 eV": 0.29, "0 to 0.3 eV": 0.59, "0 to 1.5 eV": 0.74}, "shares_at_the_fermi_level_percent": {"La 5d": 33, "Rh 4d": 22, "Sn 5p": 21, "La 4f": 5, "Sn 5s": 3, "the rest": 16}, "states_at_the_fermi_level_per_eV_per_atom_of_its_element": {"La 5d": 0.33, "La 4f": 0.046, "Rh 4d": 0.22, "Sn 5s": 0.027, "Sn 5p": 0.21}}, "ground_state": {"method": "r²SCAN", "program": "our DFT code", "energy_above_hull_meV_per_atom": 0, "magnetic_order": "none"}, "notes_on_the_results": {"notes": ["Within 1.5 eV of the Fermi level the density of states, per eV and atom and averaged over about 0.1 eV, is highest (0.93) at +0.35 eV. Within 1.5 eV of the Fermi level it is lowest (0.27) at −0.30 eV."]}, "run_times": {"this_property": ["Our DFT code, r²SCAN single point with density of states (6 atoms, 448 k-points, 2,925-point k-mesh for the density of states): 59 s on 16 vCPUs (Intel Xeon)."]}}